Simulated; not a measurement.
{"formula": "La2O2(O2)", "space_group": "C2/m", "property": "infrared spectrum", "method": {"name": "r²SCAN, from the harmonic vibrations at Γ and the Born charges", "program": "dft", "known_error": "In our tests of r²SCAN on 200 measured infrared and Raman lines of 41 crystals, half of the frequencies were within 1.6% and nine in ten within 7%, soft ones worst, but no intensity was compared with a measurement."}, "notes": ["By symmetry, the optical modes are 6Ag + 3Bg, seen in Raman spectra alone; and 2Au + 4Bu, seen in infrared spectra alone.", "The lines are at their harmonic, transverse frequencies. Stability away from Γ wasn't calculated. Only some are described one by one, mostly the strongest. Intensities are areas, averaged over directions and for a mole of the formula as it's written. A relative one has the largest as 100, and is null where symmetry forbids the line. Brackets give the direction of the field that is absorbed. Only the main shares of the kinetic energy are given. A line with no motion named may still stretch bonds.", "The remaining notes are on the crystal's structure and ground state.", "The gap in r²SCAN is typically 20 to 30% too narrow, by our tests."], "values": {"infrared_active_lines": 6, "strongest_line_cm-1": 239, "its_intensity_km_per_mol": 1170, "total_intensity_km_per_mol": 4074, "highest_polar_longitudinal_frequency_cm-1": 531, "lines": [{"frequency_cm-1": 101, "symmetry": "Bg", "relative_intensity": null, "raman_active": true, "kinetic_energy": "La 94%"}, {"frequency_cm-1": 201, "symmetry": "Bu (⊥ b)", "relative_intensity": 50, "raman_active": false, "kinetic_energy": "O 86%", "motion": "shifts O₂ groups"}, {"frequency_cm-1": 214, "symmetry": "Au (∥ b)", "relative_intensity": 51, "raman_active": false, "kinetic_energy": "O 86%", "motion": "shifts O₂ groups"}, {"frequency_cm-1": 239, "symmetry": "Bu (⊥ b)", "relative_intensity": 100, "raman_active": false, "kinetic_energy": "O 82%, La 18%", "motion": "shifts O₂ groups"}, {"frequency_cm-1": 329, "symmetry": "Bu (⊥ b)", "relative_intensity": 61, "raman_active": false, "kinetic_energy": "O 95%"}, {"frequency_cm-1": 331, "symmetry": "Au (∥ b)", "relative_intensity": 72, "raman_active": false, "kinetic_energy": "O 95%", "motion": "stretches La–O"}, {"frequency_cm-1": 424, "symmetry": "Bu (⊥ b)", "relative_intensity": 15, "raman_active": false, "kinetic_energy": "O 99%"}, {"frequency_cm-1": 869, "symmetry": "Ag", "relative_intensity": null, "raman_active": true, "kinetic_energy": "O 100%", "motion": "stretches O–O"}], "all_absorbing_lines_cm-1": [201, 214, 239, 329, 331, 424], "their_relative_intensities": [50, 51, 100, 61, 72, 15]}, "structure": {"cell": {"a": 6.811, "b": 4.126, "c": 6.683, "beta": 97.82}, "sites": [["La", "4i", 0.2008, 0, 0.2312], ["O", "4i", 0.1532, 0, 0.8614], ["O", "4i", 0.4271, 0, 0.5729]], "relaxed_in": "r²SCAN", "starting_structure": "a calculated one from the Open Quantum Materials Database"}, "ground_state": {"method": "r²SCAN", "program": "dft", "energy_above_hull_meV_per_atom": 0, "magnetic_order": "none"}, "notes_on_the_results": {"notes": ["The Born charges, as means over directions and each element's atoms, are 4.09 for La and −2.04 for O."]}, "run_times": {"this_property": ["r²SCAN DFPT Γ-point phonons, permittivity and Born charges with their ground state (6 atoms, 108 k-points): 36 s on 16 vCPUs (AMD EPYC)."]}}